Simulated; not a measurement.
{"film": "amorphous InGaZnO₄", "defect": "one or two trapped holes", "series": "Trapped holes in amorphous InGaZnO₄, from site to site", "method": "Plane-wave PAW DFT in our DFT code, at the one k-point (¼, ¼, ¼) and at the film's own fixed lattice. r²SCAN found the structures, with the middle of a smooth cutoff at 330 eV in the searches and then at 540 eV. HSE06, DD-PBE0 and HISS are single points at those structures, at 510 eV. DD-PBE0 has 1/ε∞ = 0.276 of exact exchange, by the film's calculated ε∞, and HISS is a double range-separated hybrid. An even number of electrons was relaxed without spin, and then tested for a lower magnetic state in r²SCAN, but not in the hybrids. \"HSE06, relaxed\" is no single point, but has each structure converged again in HSE06. At each charge DFT relaxed starting structures about the site. Where a first round of those gave a form of the wanted sort, with an even number of electrons, a learned potential proposed more. The lowest form of that sort was taken, which needn't be the lowest in the cell. Where hops were searched, it then settled, step by step, into any lower minimum that it reaches with its charge kept, either over less than 0.2 eV or, if that minimum is no hop away, by a way no higher than its lowest hop. The film wasn't annealed about it. No atom comes or goes, and charge 0 is the perfect film. At +2 two O are bonded, as a peroxide. The first starts lay within about 3.5 Å of the chosen O, and were followed wherever they relaxed to. At +1 one hole is trapped, within 4.2 Å of the chosen O, and may lie on other atoms. A single hole counts as trapped if two atoms have at least 0.45 of its spin in r²SCAN, by Hirshfeld's moments. r²SCAN tends to spread a hole, and to distort the film too little about it. It may find none where a hybrid would, and the hybrids' single points may bind one too weakly. That, or a missed form, would make the correlation energy U too low. So a hole was also relaxed in HSE06 directly, with the metals pushed back from one O near the defect, and the spin set there. It began from r²SCAN's lowest minimum, or from the form with no hole, and r²SCAN's starts may include its result. In \"HSE06, relaxed\", levels and comparisons between sites take the lower of the two forms, unless that hole went over 4.2 Å away. Where it's over 0.1 eV the lower, those comparisons leave out the other methods' values that involve this charge, as a film's means always do. They leave out those values in every method where HSE06's hole didn't stay at the defect, and r²SCAN's lies over 0.2 eV above one that spread or went elsewhere. A formation energy has the Fermi level at the same method's conduction edge and has Kumagai and Oba's correction for a charge's images. A level (q/q′) is the Fermi level at which those charges' lowest forms tie. Unless they say otherwise, levels are counted from the same method's conduction edge in the perfect cell, with its atoms at rest, so a positive one is in the band. The valence edge is that cell's highest filled level, and a level under it means that the holes would rather be in the band. Two charges' forms may lie at different places, and what is calculated from both then includes the energy of that move. The edges are from a 2×2×2 mesh through Γ. Electrons that spread over more than a quarter of the atoms are the band's, and give no value. Atoms' charges and spins, lengths and harmonic wavenumbers are r²SCAN's, the last with all but the defect's own atoms held. A free energy adds the ideal gases, those atoms' modes and an O₂'s spin states, less the chosen O's three modes for each O of the film that those atoms include or replace, and no other change in the film's vibrations or edges. To see whether the glass itself had relaxed, each of r²SCAN's forms was undone and relaxed, which can miss a gain. A form one hop away wasn't, and may include one. It's the end of a hop that was recorded, and others may end lower. In, Ga and Zn count as bonded to O, F or N within 2.65, 2.35 and 2.5 Å, and to Cl within 0.35 more. Two anions are bonded within 2.1 Å, or 2.3 with Cl. A metal's count of O leaves out an added O₂. Its bond to O is broken or made if it passes that length by 0.15 Å on both sides. Coordinates are in Å from the middle of the defect's anions, or from the O that has most of a lone hole, as are a form's distances to the chosen site and to other forms. The film's change leaves out any atom that is added or taken out, with its bonds.", "film's_making": "The film is modelled by 8 cubic, periodic and stoichiometric cells of 168 atoms, with no surface and no hydrogen of their own. A learned potential cooled each from a melt, at 10 K/ps from 1,900 to 700 K, at no pressure. r²SCAN relaxed the cells to zero pressure, though a cube keeps a shear stress of about 1 GPa, and aged them: it put a vacancy (neutral, and +2) or a proton at each O, or a hydride beside each metal atom, relaxed, undid that and relaxed again, and kept any form that was over 0.04 eV lower with no O–O or metal–metal bond. A wider search can still find lower ones. A sputtered or ALD film isn't made so, and its structure may differ.", "known_errors": "At 30 sites of ten such defects in three compositions, r²SCAN's search was repeated with up to twice the starts and other random shakes. Of their 55 forms, 51 kept their energy within 0.05 eV. The other four differed by 0.3 to 0.5 eV (20 to 35% of r²SCAN's mean gap), two each way, so a search can miss a lower form. In cells four times as large, relaxed again in r²SCAN at the lower cutoff and with no new search, 55 formation energies moved by 0.13 eV, and 39 levels by 0.12 (root mean squares; both about 9% of that gap). Those of charged added O, of two holes and of two trapped electrons moved by up to 0.5. One lone hole spread further there. At the same structures, 16 r²SCAN levels differed in VASP by 0.04 eV, and 47 formation energies by 0.08 (root mean squares; 3 and 6% of that gap). From each method's conduction edge, 27 two-electron levels of added O, and of N, F or Cl in an O's place, lay on average 0.60 eV higher in r²SCAN than in the RPA with G₀W₀'s edge, and 0.42 higher in HSE06 (20 and 14% of G₀W₀'s gap). DD-PBE0's and HISS's differed from the RPA's by 2 and 4% of it (root mean squares).", "lab_check": "No energy or level of this defect in an amorphous film was compared with a measurement, so those and their trends with composition are unchecked. We found no sound measured energy of a peroxide of In, Ga or Zn. In crystals, the enthalpies of making Li₂O₂, SrO₂ and BaO₂ from their metals' oxides and O₂ were compared with measured ones, at 298 K and with r²SCAN's harmonic modes. HSE06's were too high by 0.29 eV for each added O (a root mean square; 49% of their size), which misses our bar of 0.2 eV, DD-PBE0's by 49%, HISS's by 41% and r²SCAN's by 27%. HSE06's changes between metals were off by 17% of the measured changes, within our bar of 50%. In crystalline β-Ga₂O₃ a spin resonance is put down to a hole that traps itself on one O, though that is disputed. r²SCAN's search found none there, which is a miss. HSE06's direct relaxation was added after that, and so doesn't count, but traps one, with its level 0.14 eV (3% of the gap) over the valence edge. HSE06's gap of amorphous InGaZnO₄ is 21% under measured ones, and DD-PBE0's and HISS's are 8 to 9% over.", "cell": {"atoms": "In24 Ga24 Zn24 O96", "side_Å": 12.85, "film's_density_g/cm³": 5.84}, "site": "cell 7, site 98, an O that was chosen for having the largest share of its cell's highest filled level in r²SCAN", "that_O_in_the_perfect_film": {"its_metals_(and_how_many_O_each_has)": "Zn at 1.95 Å (6 O), Ga at 1.95 Å (6 O), Zn at 2.00 Å (5 O), In at 2.17 Å (7 O)", "Bader_charge_e": -1.3, "electron's_potential_energy_over_the_mean_at_O_eV": 0.69, "atoms_within_3.5_Å_of_it_xyz": "O 0.00 0.00 0.00; Zn -0.64 -1.33 1.27; Ga 1.39 -0.93 -1.01; Zn -0.52 1.34 -1.40; In 0.93 1.32 1.45; O 1.03 -2.41 0.54; O 2.68 0.26 -0.17; O 1.25 0.63 -2.30; O 0.87 2.57 -0.21; O 0.09 -0.10 2.83; O 0.17 -1.96 -2.11; O -2.29 0.53 -1.72; O -2.55 -0.14 1.54; O -1.79 -2.56 -0.16; In -2.42 -1.54 -1.84; O -0.93 2.55 2.16; Zn -1.63 0.91 2.93"}, "cell's_gap_eV": {"r²SCAN": 1.25, "HSE06": 2.35, "DD-PBE0": 3.3, "HISS": 3.25, "HSE06, relaxed": 2.42}, "calculated_static_permittivity_in_the_correction": 13.1, "charges": [{"charge": "+2", "starting_structures": "47, of which 9 shared their charge with a band, or had no bond to hold it", "it_is": "a peroxide ion", "bonds": ["O–O at 1.491 Å"], "its_anions": [{"atom": "O", "its_metals_(and_how_many_O_each_has)": "Zn at 2.03 Å (5 O), Zn at 2.28 Å (5 O), In at 2.65 Å (6 O)", "Bader_charge_e": -0.67}, {"atom": "O", "its_metals_(and_how_many_O_each_has)": "Ga at 2.08 Å (5 O), Zn at 2.10 Å (5 O), In at 2.21 Å (5 O)", "Bader_charge_e": -0.75}], "from_the_chosen_site_Å": 2.11, "film's_change": {"furthest_move": "O by 1.42 Å", "move_over_0.5_Å": "3 O and 1 Zn", "bonds_broken": "2 In–O, 1 Ga–O and 1 Zn–O", "bonds_made": "1 In–O and 1 Zn–O"}, "atoms_within_3.5_Å_xyz": "O 0.53 -0.05 -0.52; O -0.53 0.05 0.52; Zn 1.54 -1.52 0.45; Zn 0.44 0.88 2.19; Ga -1.63 -1.61 1.11; In -2.22 1.21 -0.33; Zn 0.73 1.78 -1.88; O 2.15 -0.15 1.75; O 0.15 -2.68 -1.15; O 0.15 -2.50 1.51; O -0.86 2.60 -1.01; In -0.38 -1.36 -2.63; O 1.02 2.55 1.36; O -2.98 -0.80 0.04; O -0.19 0.65 -3.11; In 2.90 1.46 0.66", "its_own_atoms'_wavenumbers_cm⁻¹": [849, 462, 415, 380, 260, 206], "formation_energy_eV": {"r²SCAN": 3.29, "HSE06": 3.7, "DD-PBE0": 4.53, "HISS": 4.65, "HSE06, relaxed": 3.75}, "of_which_the_images'_correction_in_r²SCAN_eV": 0.44}, {"charge": "+1", "starting_structures": "12, of which 12 trapped their charge on other atoms", "no_form_in_r²SCAN": "r²SCAN found none here.", "the_hole_as_it_relaxed_in_HSE06_directly,_with_that_method's_lengths_and_spins": {"atoms_with_at_least_0.1_of_the_hole's_spin": [{"atom": "O", "its_metals_(and_how_many_O_each_has)": "Zn at 1.97 Å (6 O), Ga at 2.01 Å (6 O), Zn at 2.08 Å (5 O), In at 2.29 Å (7 O)", "spin": 0.5}], "from_the_chosen_site_Å": 0.08, "from_the_other_charges'_forms_Å": {"+2": 2.1}, "film's_change": {"furthest_move": "O by 0.26 Å", "bonds_broken": "1 In–O"}, "formation_energy_eV": {"HSE06, relaxed": 2.18}}}], "levels_from_the_conduction_edge_eV": {"(+2/0)": {"r²SCAN": -1.64, "HSE06": -1.85, "DD-PBE0": -2.26, "HISS": -2.33, "HSE06, relaxed": -1.88}, "(+2/+1)": {"HSE06, relaxed": -1.58}, "(+1/0)": {"HSE06, relaxed": -2.18}}, "those_levels_over_the_valence_edge_eV": {"(+2/0)": {"r²SCAN": -0.4, "HSE06": 0.51, "DD-PBE0": 1.03, "HISS": 0.93, "HSE06, relaxed": 0.55}, "(+2/+1)": {"HSE06, relaxed": 0.84}, "(+1/0)": {"HSE06, relaxed": 0.25}}, "correlation_energy_U,_the_second_electron's_level_less_the_first's_eV": {"HSE06, relaxed": -0.6}, "notes": ["In r²SCAN the level (+2/0) is under the valence edge, so that charge's holes would rather be in the band."], "note_on_the_runs": "A run of rough relaxations has up to four, with the time of all and the steps of the longest.", "run_times": ["rough r²SCAN relaxations of a search, in our DFT code, 31 runs (168 atoms): 179 to 1,952 s each on 4 vCPUs (AMD EPYC, Intel Xeon).", "relaxations with a learned potential, and not DFT (168 atoms): 10 s on one shared H100.", "r²SCAN relaxation and single point, in our DFT code, 2 runs (168 atoms): 165 to 235 s each on 8 vCPUs (AMD EPYC, Intel Xeon).", "single points in HSE06, DD-PBE0, HISS, with the search for lower states, in our DFT code (168 atoms): 40 s on one H100.", "HSE06 relaxation and single point, in our DFT code, 2 runs (168 atoms): 25 to 57 s each on one H100.", "r²SCAN force constants by finite differences, in our DFT code, 2 runs (168 atoms): 213 to 536 s each on 8 vCPUs (AMD EPYC, Intel Xeon).", "r²SCAN relaxation and single point, in our DFT code (168 atoms): 13 s on one H200.", "rough r²SCAN relaxations of a search, in our DFT code (168 atoms): 43 s on 8 vCPUs (AMD EPYC).", "single points in HSE06, DD-PBE0, HISS, with the search for lower states, in our DFT code (168 atoms): 38 s on one H200.", "HSE06 relaxation and single point, in our DFT code (168 atoms): 26 s on one H200.", "single points in r²SCAN, HSE06, DD-PBE0, HISS, with the search for lower states, in our DFT code (168 atoms): 134 s on one H200.", "single points in HSE06, with the search for lower states, in our DFT code (168 atoms): 43 s on one H200."]}